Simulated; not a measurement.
{"formula": "Cu2ZrTe3", "space_group": "C2/m", "property": "Bader charges", "method": {"name": "r²SCAN+rVV10, with Bader's analysis of the density", "program": "our DFT code", "known_error": "In our tests on over 100 crystals, our DFT code's and VASP's mean charges of an element differed by 0.01 e in the median, and by about 0.3 e at most, in perchlorates, where our DFT code's match a calculation with all the electrons."}, "notes": ["Sites are numbered by element in the order of the structure's list, and are given only where an element's atoms differ by 0.05 e or more.", "A Bader charge is not an oxidation state: in a salt it's usually smaller, and in an alloy it also counts how the atoms share the space.", "Our own script averages the atoms' charges, and gives any maximum of the density on a bond between two like atoms of a non-metal or metalloid to those atoms.", "Electrons between the atoms, as in an electride, count as an atom's unless the density has a maximum there.", "The values leave out spin–orbit coupling.", "The remaining notes are on the crystal's structure and ground state.", "r²SCAN+rVV10 puts Cu's and Ag's filled d levels too high, so such a compound's gap is typically 0.6 to 1.1 eV too narrow, and can close."], "structure": {"cell": {"a": 20.375, "b": 4.062, "c": 7.289, "beta": 98.83}, "sites": [["Cu", "4i", 0.0487, 0, 0.1482], ["Cu", "4i", 0.2857, 0, 0.576], ["Zr", "4i", 0.3539, 0, 0.9493], ["Te", "4i", 0.079, 0, 0.8171], ["Te", "4i", 0.2499, 0, 0.2204], ["Te", "4i", 0.4154, 0, 0.6372]], "relaxed_in": "r²SCAN+rVV10", "starting_structure": "a calculated one from the Materials Project"}, "values": {"mean_charges_e": {"Cu": 0.11, "Zr": 1.71, "Te": -0.64}, "charges_of_unlike_sites_e": {"Cu1": 0.08, "Cu2": 0.14, "Te1": -0.69, "Te2": -0.76, "Te3": -0.48}, "mean_basin_volumes_Å3": {"Cu": 15.1, "Zr": 14.8, "Te": 34.6}}, "ground_state": {"method": "r²SCAN+rVV10", "program": "our DFT code", "energy_above_hull_meV_per_atom": 0, "magnetic_order": "none"}, "run_times": {"this_property": ["Our DFT code, r²SCAN+rVV10 single point with Bader charges (12 atoms, 360 k-points): 36 s on 16 vCPUs (AMD EPYC)."]}}